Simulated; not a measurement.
{"formula": "Pb2Mo(PO4)(P2O7)", "space_group": "P2_1/c", "property": "effective masses", "method": {"name": "r²SCAN+U without spin–orbit coupling or phonons, as the bare bands' conductivity masses, averaged over each edge's carriers at 300 K", "program": "The DFT code and BoltzTraP2 26.3.1"}, "notes": ["A carrier's mass is the harmonic mean over directions.", "The distance to the next band is the least at one k-point, among the states within 0.1 eV of the edge.", "Spin–orbit coupling on its heavy atoms can change the masses markedly.", "The moments are held in their order, which a real crystal may have lost at 300 K. Another order, even of nearly the same energy, can halve or double a heavy mass.", "Values are capped at 50 mₑ. A heavier mass is only rough, and the interpolation's noise can make it far too light.", "These masses can depend strongly on the U, and with the same U two codes differed by a quarter in one of our tests. Real carriers in such a crystal may hop as small polarons, which are left out.", "Coordinates of k are in the reciprocal axes of the conventional cell.", "The remaining notes are on the crystal's structure and ground state.", "The gap in r²SCAN+U may be too narrow, but a U on Mo or W can also open a gap in a crystal that is really a metal.", "r²SCAN+U can choose the wrong magnetic order, or give one to a crystal that really has none."], "caution": "Some of these results are doubtful; see the notes after them.", "values": {"electron_mass_mₑ": 2.6, "electron_masses_by_direction_mₑ": {"along a": 1.4, "along b": 2.5, "normal to the ab plane": 17}, "electron_density_of_states_mass_mₑ": 3.9, "effective_density_of_conduction_states_at_300_K_per_cm3": 1.9e+20, "conduction_bottom_at": "zone-boundary point k = (0, 0.5, 0)", "distance_to_the_next_conduction_band_of_its_spin_eV": 0.0, "hole_mass_mₑ": 12, "hole_masses_by_direction_mₑ": {"along b": 6.6, "along a": 9.3, "normal to the ab plane": "over 50"}, "hole_density_of_states_mass_mₑ": 11, "effective_density_of_valence_states_at_300_K_per_cm3": 9.2e+20, "valence_top_at": "zone-boundary point k = (0.5, 0.5, −0.5)", "distance_to_the_next_valence_band_of_its_spin_eV": 0.0}, "structure": {"cell": {"a": 6.584, "b": 7.077, "c": 20.091, "beta": 99.6}, "sites": [["Pb", "4e", 0.1697, 0.023, 0.2703], ["Pb", "4e", 0.1751, 0.1211, 0.5755], ["Mo", "4e", 0.4497, 0.6309, 0.6223], ["P", "4e", 0.0693, 0.1439, 0.9111], ["P", "4e", 0.3151, 0.6937, 0.4549], ["P", "4e", 0.3174, 0.5314, 0.2271], ["O", "4e", 0.0257, 0.1848, 0.4513], ["O", "4e", 0.13, 0.5526, 0.6256], ["O", "4e", 0.1741, 0.6715, 0.9113], ["O", "4e", 0.1797, 0.6789, 0.2522], ["O", "4e", 0.1814, 0.5057, 0.4656], ["O", "4e", 0.1869, 0.1441, 0.7037], ["O", "4e", 0.2227, 0.1809, 0.863], ["O", "4e", 0.3925, 0.7352, 0.026], ["O", "4e", 0.409, 0.6008, 0.1645], ["O", "4e", 0.4934, 0.516, 0.7194], ["O", "4e", 0.495, 0.6309, 0.4208]], "relaxed_in": "r²SCAN+U (U = 2.7 eV on Mo)", "starting_structure": "a measured one from the Crystallography Open Database"}, "ground_state": {"method": "r²SCAN+U", "program": "dft", "energy_above_hull_meV_per_atom": 0, "magnetic_order": "antiferromagnetic"}, "notes_on_the_results": {"notes": ["Two bands of one spin meet at the conduction bottom, to within 5 meV.", "Holes, whose edge lies at the zone-boundary point k = (0.5, 0.5, −0.5): 6.60 mₑ along b, 9.32 along a and over 1200 normal to the ab plane, with a harmonic mean of 11.6. Their density-of-states mass, with all bands and valleys, is 11.1 mₑ. Two bands of one spin meet at the edge, to within 5 meV.", "HSE06 puts the conduction bottom near k = (0.33, 0, −0.33), so the electrons' masses may differ from these.", "HSE06 puts the valence top at Γ, so the holes' masses may differ from these.", "The remaining notes are on the crystal's structure and ground state.", "The ground state's band edges weren't searched for again with spin–orbit coupling, so its gap with that may be too wide."], "on_the_method": {"known_error": "We have no test on magnets or on bands as narrow as its holes', whose masses depend strongly on the functional and the U, and whose real carriers often hop as small polarons."}}, "run_times": {"this_property": ["r²SCAN+U single point with band energies, 8 runs (68 atoms, 48 k-points, spin-polarised): from 62 s (bands at 2 k-points) to 18 min (bands at 160 k-points) on 16 vCPUs, summing to 56 min.", "BoltzTraP2, band interpolation and Boltzmann transport (68 atoms, 28 bands, 285 irreducible k-points): 6 s on 4 vCPUs (Intel Xeon).", "Together these used 15 vCPU-hours."]}}